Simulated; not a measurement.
{"formula": "Zr2ON2", "space_group": "I4/mmm", "property": "effective masses", "method": {"name": "r²SCAN without spin–orbit coupling or phonons, as the bare bands' conductivity masses, averaged over each edge's carriers at 300 K", "program": "The DFT code and BoltzTraP2 26.3.1", "known_error": "In our tests against HSE06 with spin–orbit coupling, r²SCAN's mean masses were 8% off for the electrons of 12 semiconductors and 13% off for the holes of nine, which were mostly too light."}, "notes": ["A carrier's mass is the harmonic mean over directions.", "The distance to the next band is the least at one k-point, among the states within 0.1 eV of the edge.", "Values are capped at 50 mₑ. A heavier mass is only rough, and the interpolation's noise can make it far too light.", "Coordinates of k are in the reciprocal axes of the conventional cell.", "The remaining notes are on the crystal's structure and ground state.", "The gap in r²SCAN is typically 20 to 30% too narrow, by our tests."], "values": {"electron_mass_mₑ": 0.4, "electron_masses_by_direction_mₑ": {"in the ab plane": 0.27, "along c": "over 50"}, "electron_density_of_states_mass_mₑ": 1.2, "effective_density_of_conduction_states_at_300_K_per_cm3": 3.2e+19, "conduction_bottom_at": "Γ", "distance_to_the_next_conduction_band_eV": 1.11, "hole_mass_mₑ": 0.73, "hole_masses_by_direction_mₑ": {"in the ab plane": 0.49, "along c": "over 50"}, "hole_density_of_states_mass_mₑ": 5.7, "effective_density_of_valence_states_at_300_K_per_cm3": 3.4e+20, "valence_top_at": "near k = (0.22, 0.22, 0)", "distance_to_the_next_valence_band_eV": 1.27}, "structure": {"cell": {"a": 4.013, "c": 11.053}, "sites": [["Zr", "4e", 0, 0, 0.1776], ["O", "2a", 0, 0, 0], ["N", "4d", 0, 0.5, 0.25]], "relaxed_in": "r²SCAN", "starting_structure": "a calculated one from the Open Quantum Materials Database"}, "ground_state": {"method": "r²SCAN", "program": "dft", "energy_above_hull_meV_per_atom": 53, "magnetic_order": "none"}, "notes_on_the_results": {"notes": ["Electrons, whose edge lies at Γ: 0.27 mₑ in the ab plane and 74 along c, with a harmonic mean of 0.40. Their density-of-states mass, with all bands and valleys, is 1.16 mₑ. At the edge's own wavevector, the next band lies 1.16 eV higher. Among the states within 0.1 eV of the edge, that vertical distance falls to about 1.11 eV.", "Holes, whose edge lies at a point near k = (0.22, 0.22, 0): 0.49 mₑ in the ab plane and 55 along c, with a harmonic mean of 0.73. Their density-of-states mass, with all bands and valleys, is 5.67 mₑ. At the edge's own wavevector, the next band lies 1.99 eV lower. Among the states within 0.1 eV of the edge, that vertical distance falls to about 1.27 eV.", "The remaining notes are on the crystal's structure and ground state.", "The crystal's relaxation began in space group C2/m with 5 atoms in the primitive cell, and ended within 0.03 Å of the higher symmetry of space group I4/mmm.", "The crystal lies 53 meV per atom above another structure of this formula, one from the Materials Project in space group P1."]}, "run_times": {"this_property": ["r²SCAN single point with band energies, 7 runs (5 atoms, 100 k-points): from 3 s (bands at 2 k-points) to 8 s (bands at 320 k-points) on 4 vCPUs (AMD EPYC), summing to 40 s.", "BoltzTraP2, band interpolation and Boltzmann transport (5 atoms, 3 bands, 790 irreducible k-points): 36 s on 4 vCPUs (AMD EPYC).", "Together these used 5.1 vCPU-minutes."]}}